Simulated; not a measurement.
{"material": "amorphous SiO₂/largely crystalline HfO₂ with an oxide layer of 50% Ba and 50% Nd", "family": "dipole layers between amorphous silica and largely crystalline hafnia", "design": {"dopant": "Ba", "codopant": "Nd", "share": 50}, "added_cations_1e14_per_cm2": {"Ba": 3.63, "Nd": 3.63}, "method": "Learned potentials made this structure. NEP89 quenched the two films, and PET-MAD relaxed them, and then, with every mass set to 25 u, melted the middle of the stack at 5000 K, held it at 3200 K for 4.5 ps, cooled it to 1400 K in 9 ps and then to 100 K, and relaxed it. r²SCAN in our DFT code at 500 eV (PAW, Γ point, dipole correction) then relaxed it for up to 12 steps, towards 0.12 eV/Å. Atoms tagged 0 stayed where the potentials put them, and those tagged 2 moved as one body. The undoped stacks' and crystalline oxides' values were calculated beforehand in our DFT code, with the same PAW files. A threshold shift is the vacuum step of a blank, which is the same stack with a layer of HfO₂, less this stack's. The learned potential is poor for open 4f shells, so it melted La in place of Nd, and only the DFT relaxation tells the two apart. There Nd is trivalent, with its 4f electrons held in the core, so their levels are left out of the gap.", "check_against_measurements": "This method missed its check: for six elements, differences between mean shifts were 0.32 V off, where 0.25 was allowed and predicting no change gives 0.44. That supports a large change's direction, and not its size. The other quantities are unchecked. No measured shift was compared for Ba. No measured shift was compared for Nd.", "limits": "There is no silicon channel, gate metal or fixed charge, and the layer was put at the interface by hand. The potentials have no explicit long-range electrostatics. PET-MAD's energies favour large dipoles more than r²SCAN's do, so it probably exaggerates differences between layers. The slab's free faces can set its gap. The melt's height is fixed by an assumed volume for each oxide, which the added thickness mostly repeats.", "note": "This is one small glass. Its step scatters from glass to glass by 0.6 to 1.2 V, depending on the layer, so only the mean of many is a prediction. A state's shares are as our DFT code divides it among the atoms, and another division would give other shares.", "caution": "Some of these results are doubtful; see the notes after them.", "zero_of_the_shifts": "The blank only adds HfO₂ to HfO₂, which should shift nothing, yet its vacuum step lies 0.26 ± 0.05 V from that of the stack with no layer, for an unknown cause. So the zero of these shifts is unsure by about that much, and those from the blank were mostly more negative than the measured ones.", "threshold_shift_of_all_cells_V": {"mean": -1.04, "standard_error": 0.076, "cells": 128, "mean_from_the_stack_with_no_layer": -0.775}, "r2SCAN": {"vacuum_step_hafnia_less_silica_eV": -0.569, "slab_gap_eV": 4.027, "highest_filled_state_shares": {"O": 0.94, "Si": 0.01, "Hf": 0.01, "Ba": 0.02, "Nd": 0.02}, "lowest_empty_state_shares": {"O": 0.4, "Si": 0.01, "Hf": 0.59, "Ba": 0.0, "Nd": 0.0}, "threshold_shift_V": -0.814, "largest_force_left_eV_per_angstrom": 0.085, "dopants": {"Ba": {"effective_coordination_number": 5.29, "oxygen_bond_angstrom": 2.7, "share_of_its_oxygens_on_Si": 0.44, "share_of_its_oxygens_on_Hf": 0.61}, "Nd": {"effective_coordination_number": 4.72, "oxygen_bond_angstrom": 2.333, "share_of_its_oxygens_on_Si": 0.47, "share_of_its_oxygens_on_Hf": 0.47}}, "Si_O_Si_bridges": 43, "oxygens_on_one_Si": 10, "O_O_bonds": 0}, "structure_from_the_learned_potentials": {"cell_angstrom": [10.5, 10.5, 30.0], "elements": "O O O O O O O O Si O Si O O O Si O Si O O Si O Si O O Si Si Si O O O Si O O O Si O Si O O O Si O O O O O O O O Si Si Si Si O Si O O O O Si O O Si O Si O Si O O O Si Si Hf O O Hf Hf O O O O Hf O O O O O Hf O Hf O O O O Hf O O Hf O Hf O Hf O O O O O O Hf O O O O Hf Hf Hf O Hf O O Hf O O O Hf O Hf O O O Hf Hf O O Hf O Hf O O O Hf O Hf O Ba Ba Nd O O Nd O O O O O Ba O O Nd O Nd Ba", "tags": "001010101101101100101000000111100101010101101000101000101111001110101011212122221212212111121121211212122211222212112122112122122122112111121211111111111111111111", "positions_angstrom": [[5.346, 7.885, 5.687], [6.791, 5.822, 6.088], [6.433, 0.948, 10.393], [0.037, 2.566, 6.903], [6.996, 8.612, 13.164], [3.437, 4.273, 8.322], [8.465, 4.609, 12.23], [1.665, 0.792, 5.935], [3.709, 7.14, 11.565], [8.888, 10.487, 12.821], [1.586, 2.216, 6.697], [7.195, 5.068, 9.932], [0.044, 8.912, 11.363], [2.336, 8.826, 7.434], [7.249, 10.315, 9.565], [1.887, 3.009, 10.383], [7.77, 0.373, 6.536], [4.191, 5.452, 6.064], [6.182, 3.426, 11.617], [1.474, 7.513, 7.91], [9.344, 5.386, 15.613], [8.383, 5.905, 6.357], [7.542, 0.557, 8.132], [5.347, 9.317, 7.884], [9.937, 8.491, 6.147], [5.214, 8.133, 8.998], [2.143, 9.734, 6.073], [0.31, 3.65, 12.254], [3.648, 5.569, 11.59], [4.136, 7.906, 10.161], [9.717, 10.315, 11.44], [5.153, 6.782, 8.083], [8.458, 3.424, 8.223], [2.146, 1.948, 12.909], [2.932, 2.97, 9.137], [4.765, 1.527, 12.336], [5.375, 6.476, 6.486], [6.038, 6.545, 14.679], [8.534, 5.994, 7.983], [2.25, 7.821, 11.953], [9.028, 3.075, 6.725], [4.615, 7.792, 12.772], [9.841, 4.748, 10.0], [8.937, 9.77, 6.237], [0.12, 6.331, 11.833], [9.098, 7.178, 5.611], [3.725, 9.862, 5.632], [1.899, 6.135, 7.13], [8.724, 10.223, 10.196], [8.52, 4.809, 9.093], [6.104, 7.268, 13.278], [2.922, 4.879, 6.891], [5.168, 9.394, 6.255], [10.449, 7.977, 7.602], [8.045, 9.615, 13.985], [0.84, 8.941, 5.368], [6.582, 8.796, 9.753], [0.205, 1.099, 11.275], [8.317, 3.047, 16.278], [1.169, 2.339, 11.719], [6.382, 10.398, 5.822], [2.355, 1.893, 8.084], [0.904, 7.586, 11.074], [4.344, 2.469, 9.833], [9.314, 4.236, 16.737], [8.192, 1.866, 6.028], [5.4, 2.028, 10.983], [2.261, 3.598, 6.1], [1.376, 7.291, 9.543], [8.988, 4.465, 5.873], [9.973, 4.847, 11.604], [7.002, 4.825, 11.497], [3.939, 2.433, 24.206], [2.7, 4.593, 15.042], [2.65, 4.186, 24.576], [5.364, 7.715, 19.054], [1.274, 4.185, 23.107], [0.151, 9.436, 22.81], [7.931, 5.929, 22.616], [7.926, 9.43, 22.615], [1.747, 2.534, 18.973], [3.936, 9.433, 24.207], [6.863, 9.169, 18.831], [5.404, 5.934, 22.809], [5.09, 7.684, 24.628], [6.625, 2.682, 18.954], [2.677, 9.434, 22.624], [5.358, 4.262, 19.06], [9.017, 4.926, 18.236], [0.187, 4.07, 19.263], [4.0, 4.128, 20.524], [7.895, 7.682, 24.568], [9.688, 9.766, 19.509], [6.666, 4.203, 20.986], [1.273, 7.686, 23.108], [9.074, 7.374, 19.854], [2.645, 0.684, 24.578], [3.129, 9.56, 20.526], [1.493, 7.664, 20.965], [3.941, 5.933, 24.204], [2.885, 8.164, 15.631], [6.525, 4.185, 23.102], [7.237, 0.664, 20.909], [10.336, 7.686, 24.632], [5.092, 4.184, 24.629], [2.647, 7.686, 24.58], [4.308, 3.506, 17.571], [1.502, 4.176, 20.988], [9.184, 9.433, 24.199], [2.681, 5.937, 22.623], [0.154, 2.436, 22.81], [5.4, 9.436, 22.812], [5.514, 7.621, 17.098], [9.186, 2.435, 24.2], [2.482, 9.469, 17.102], [0.496, 0.75, 19.069], [5.087, 0.685, 24.631], [2.918, 2.413, 20.607], [7.894, 0.686, 24.564], [10.334, 0.685, 24.628], [0.397, 7.86, 19.195], [6.766, 7.638, 20.978], [7.897, 4.187, 24.577], [1.697, 9.494, 19.137], [6.517, 0.686, 23.099], [7.928, 2.443, 22.616], [7.966, 9.298, 20.429], [0.157, 5.937, 22.815], [10.339, 4.183, 24.63], [1.501, 0.754, 20.962], [1.271, 0.685, 23.106], [9.186, 5.933, 24.202], [0.696, 8.081, 17.269], [4.086, 0.824, 20.39], [6.52, 7.685, 23.098], [4.021, 7.737, 20.681], [2.772, 5.968, 20.446], [3.52, 0.475, 16.173], [4.021, 9.275, 18.54], [2.679, 2.432, 22.625], [7.948, 5.829, 20.459], [5.402, 2.436, 22.811], [7.908, 2.549, 20.455], [9.235, 4.282, 20.709], [7.979, 7.345, 16.726], [0.616, 7.003, 14.83], [2.4, 2.661, 16.519], [1.09, 0.552, 17.193], [3.99, 6.039, 18.751], [7.391, 2.606, 14.286], [1.185, 5.906, 19.105], [9.048, 8.689, 14.801], [6.414, 6.154, 12.119], [7.16, 0.234, 14.774], [9.581, 2.149, 19.374], [3.806, 10.185, 13.736], [5.448, 3.303, 14.624], [0.32, 3.679, 17.148], [3.773, 3.777, 13.17], [6.579, 5.918, 18.951], [4.164, 6.153, 16.14], [5.824, 0.716, 17.497]]}, "structure_after_r2SCAN": {"cell_angstrom": [10.5, 10.5, 30.0], "elements": "O O O O O O O O Si O Si O O O Si O Si O O Si O Si O O Si Si Si O O O Si O O O Si O Si O O O Si O O O O O O O O Si Si Si Si O Si O O O O Si O O Si O Si O Si O O O Si Si Hf O O Hf Hf O O O O Hf O O O O O Hf O Hf O O O O Hf O O Hf O Hf O Hf O O O O O O Hf O O O O Hf Hf Hf O Hf O O Hf O O O Hf O Hf O O O Hf Hf O O Hf O Hf O O O Hf O Hf O Ba Ba Nd O O Nd O O O O O Ba O O Nd O Nd Ba", "tags": "001010101101101100101000000111100101010101101000101000101111001110101011212122221212212111121121211212122211222212112122112122122122112111121211111111111111111111", "positions_angstrom": [[5.346, 7.885, 5.687], [6.791, 5.822, 6.088], [6.493, 0.974, 10.412], [0.037, 2.566, 6.903], [7.025, 8.504, 13.327], [3.437, 4.273, 8.322], [8.448, 4.541, 12.208], [1.665, 0.792, 5.935], [3.741, 7.106, 11.578], [8.831, 10.483, 12.747], [1.586, 2.216, 6.697], [7.179, 5.043, 9.924], [0.146, 8.997, 11.374], [2.336, 8.826, 7.434], [7.285, 10.326, 9.577], [1.929, 3.014, 10.404], [7.77, 0.373, 6.536], [4.191, 5.452, 6.064], [6.158, 3.407, 11.644], [1.474, 7.513, 7.91], [9.464, 5.669, 15.324], [8.383, 5.905, 6.357], [7.542, 0.557, 8.132], [5.347, 9.317, 7.884], [9.937, 8.491, 6.147], [5.214, 8.133, 8.998], [2.143, 9.734, 6.073], [0.34, 3.752, 12.249], [3.776, 5.532, 11.63], [4.142, 7.873, 10.158], [9.764, 10.369, 11.425], [5.153, 6.782, 8.083], [8.458, 3.424, 8.223], [2.17, 2.153, 13.009], [2.932, 2.97, 9.137], [4.623, 1.508, 12.187], [5.375, 6.476, 6.486], [5.852, 6.42, 14.679], [8.534, 5.994, 7.983], [2.251, 7.703, 11.952], [9.028, 3.075, 6.725], [4.643, 7.823, 12.749], [9.834, 4.765, 10.001], [8.937, 9.77, 6.237], [0.004, 6.42, 11.797], [9.098, 7.178, 5.611], [3.725, 9.862, 5.632], [1.899, 6.135, 7.13], [8.792, 10.245, 10.157], [8.52, 4.809, 9.093], [6.059, 7.198, 13.322], [2.922, 4.879, 6.891], [5.168, 9.394, 6.255], [10.449, 7.977, 7.602], [8.059, 9.638, 13.968], [0.84, 8.941, 5.368], [6.589, 8.817, 9.75], [0.22, 1.184, 11.37], [8.529, 3.241, 15.909], [1.21, 2.431, 11.784], [6.382, 10.398, 5.822], [2.355, 1.893, 8.084], [0.904, 7.609, 11.066], [4.393, 2.463, 9.716], [9.441, 4.486, 16.41], [8.192, 1.866, 6.028], [5.376, 2.021, 10.921], [2.261, 3.598, 6.1], [1.372, 7.3, 9.535], [8.988, 4.465, 5.873], [9.946, 4.896, 11.611], [6.987, 4.802, 11.491], [3.895, 2.86, 24.142], [2.876, 4.737, 14.987], [2.606, 4.613, 24.512], [5.326, 8.144, 18.917], [1.229, 4.612, 23.042], [0.107, 9.862, 22.746], [7.887, 6.355, 22.552], [7.881, 9.857, 22.551], [1.716, 2.926, 18.87], [3.891, 9.86, 24.143], [6.802, 9.613, 18.755], [5.36, 6.361, 22.744], [5.046, 8.11, 24.563], [6.627, 3.127, 18.868], [2.633, 9.86, 22.56], [5.326, 4.679, 19.022], [9.022, 5.153, 17.879], [0.139, 4.472, 19.051], [3.95, 4.537, 20.464], [7.851, 8.109, 24.504], [9.668, 10.157, 19.509], [6.621, 4.625, 20.93], [1.228, 8.113, 23.044], [8.971, 7.734, 19.627], [2.6, 1.11, 24.514], [3.087, 9.962, 20.462], [1.424, 8.065, 20.901], [3.897, 6.36, 24.14], [2.918, 8.447, 15.647], [6.48, 4.612, 23.037], [7.204, 1.1, 20.827], [10.292, 8.113, 24.567], [5.047, 4.611, 24.565], [2.603, 8.113, 24.515], [4.292, 3.94, 17.521], [1.436, 4.576, 20.902], [9.14, 9.86, 24.135], [2.637, 6.364, 22.559], [0.109, 2.863, 22.746], [5.356, 9.863, 22.747], [5.538, 7.952, 16.981], [9.142, 2.862, 24.136], [2.424, 9.817, 17.05], [0.464, 1.145, 18.998], [5.043, 1.112, 24.567], [2.842, 2.836, 20.54], [7.85, 1.113, 24.5], [10.29, 1.111, 24.564], [0.327, 8.264, 19.124], [6.726, 8.087, 20.919], [7.853, 4.614, 24.513], [1.658, 9.882, 19.075], [6.473, 1.112, 23.035], [7.884, 2.869, 22.552], [7.901, 9.742, 20.344], [0.112, 6.363, 22.751], [10.294, 4.61, 24.566], [1.454, 1.173, 20.896], [1.226, 1.112, 23.042], [9.141, 6.359, 24.138], [0.655, 8.452, 17.211], [4.02, 1.245, 20.29], [6.476, 8.112, 23.034], [3.975, 8.14, 20.597], [2.71, 6.371, 20.374], [3.497, 0.798, 16.175], [3.979, 9.652, 18.453], [2.635, 2.858, 22.56], [7.86, 6.292, 20.448], [5.357, 2.863, 22.746], [7.889, 2.991, 20.371], [9.17, 4.766, 20.476], [8.002, 7.444, 16.71], [0.688, 7.354, 14.694], [2.461, 2.94, 16.474], [1.04, 0.914, 17.128], [3.948, 6.445, 18.676], [7.48, 2.515, 14.12], [1.135, 6.306, 19.018], [9.13, 8.891, 14.848], [6.47, 6.142, 12.147], [7.112, 0.27, 14.655], [9.558, 2.549, 19.307], [4.383, 10.312, 13.994], [5.456, 2.862, 14.626], [0.432, 4.005, 16.942], [3.894, 3.758, 13.225], [6.56, 6.314, 18.893], [4.053, 6.426, 16.186], [5.788, 1.177, 17.435]]}, "notes_on_the_results": {"known_limit": "Where our DFT code holds a lanthanide's 4f shell in the core, it uses pslibrary's PAW files with an added f projector. That projector was set by agreement with VASP, so a repeat in VASP isn't wholly independent. "}, "run_times": ["melt and quench of 2 cells with the learned potential PET-MAD, 64 runs (162 atoms): 2,136 to 4,537 s each on 4 vCPUs (AMD EPYC, Intel Xeon).", "r²SCAN relaxation in our DFT code, 128 runs (162 atoms): 134 to 1,223 s each on 16 vCPUs (AMD EPYC, Intel Xeon).", "HSE06 single point in our DFT code, 4 runs (162 atoms): 414 to 756 s each on 16 vCPUs (AMD EPYC, Intel Xeon)."]}